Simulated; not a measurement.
{"formula": "BaSr6Bi3Fe3O16", "space_group": "I4mm", "property": "band gap", "method": {"name": "HSE06, without phonons or spin–orbit coupling", "program": "dft", "known_error": "In our tests HSE06 left no gap in two magnets that are measured to have one of about 1 eV or more."}, "notes": ["The calculation keeps the crystal's symmetry, so it could miss a gap that needs orbitals or charges to order, or atoms to pair.", "The remaining notes are on the crystal's structure and ground state.", "r²SCAN+U can choose the wrong magnetic order, or give one to a crystal that really has none."], "caution": "The crystal's structure or ground state is in some doubt; see the notes after the results.", "structure": {"cell": {"a": 3.755, "c": 63.175}, "sites": [["Ba", "2a", 0, 0, -0.0008], ["Sr", "2a", 0, 0, 0.092], ["Sr", "2a", 0, 0, 0.1508], ["Sr", "2a", 0, 0, 0.3948], ["Sr", "2a", 0, 0, 0.4545], ["Sr", "2a", 0, 0, 0.6946], ["Sr", "2a", 0, 0, 0.7535], ["Bi", "2a", 0, 0, 0.2985], ["Bi", "2a", 0, 0, 0.5469], ["Bi", "2a", 0, 0, 0.8499], ["Fe", "2a", 0, 0, 0.2209], ["Fe", "2a", 0, 0, 0.6245], ["Fe", "2a", 0, 0, 0.9273], ["O", "2a", 0, 0, 0.0466], ["O", "2a", 0, 0, 0.1903], ["O", "2a", 0, 0, 0.2667], ["O", "2a", 0, 0, 0.3506], ["O", "2a", 0, 0, 0.4946], ["O", "2a", 0, 0, 0.5787], ["O", "2a", 0, 0, 0.6552], ["O", "2a", 0, 0, 0.7977], ["O", "2a", 0, 0, 0.8816], ["O", "2a", 0, 0, 0.9578], ["O", "4b", 0, 0.5, 0.1186], ["O", "4b", 0, 0.5, 0.2268], ["O", "4b", 0, 0.5, 0.4215]], "relaxed_in": "r²SCAN+U (U = 2.5 eV on Fe)", "starting_structure": "a calculated one from the Materials Project"}, "values": {"band_gap_eV": 0.0, "sizes_of_the_largest_moments_within_atomic_spheres_μB": {"Fe": 3.8, "O": 0.16}}, "ground_state": {"method": "r²SCAN+U", "program": "dft", "energy_above_hull_meV_per_atom": 96, "band_gap_eV": 0.0, "band_gap_with_spin_orbit_eV": 0.0, "magnetic_order": "antiferromagnetic"}, "notes_on_the_results": {"notes": ["The remaining notes are on the crystal's structure and ground state.", "Against the structure on which the magnetic orders were first compared, the lowest one's relaxation strains the crystal by up to 1.2% and shifts atoms by up to 0.10 Å.", "The crystal comes out as a metal with its U, which suits insulators: a U favours moments, and an order of charges or orbitals that would open a gap can be missed."]}, "run_times": {"this_property": ["HSE06 single point with band energies, 2 runs (58 atoms, 20 k-points, bands at 3 k-points, spin-polarised): 7.2 to 8.1 min each on 32 vCPUs (Intel Xeon).", "PBEsol+U single point, 2 runs (58 atoms, 9 k-points, spin-polarised): 73 s to 2.0 min each on 4 vCPUs (Intel Xeon).", "PBEsol+U search for the lowest filling of the orbitals (58 atoms, 9 k-points, spin-polarised, light settings): 7.4 min on 16 vCPUs (Intel Xeon).", "Together these used 10 vCPU-hours."]}}